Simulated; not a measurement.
{"material": "amorphous SiO₂/largely crystalline HfO₂ with an oxide layer of 50% B and 50% In", "family": "dipole layers between amorphous silica and largely crystalline hafnia", "design": {"dopant": "B", "codopant": "In", "share": 50}, "added_cations_1e14_per_cm2": {"B": 3.63, "In": 3.63}, "method": "Learned potentials made this structure. NEP89 quenched the two films, and PET-MAD relaxed them, and then, with every mass set to 25 u, melted the middle of the stack at 5000 K, held it at 3200 K for 4.5 ps, cooled it to 1400 K in 9 ps and then to 100 K, and relaxed it. r²SCAN at 500 eV (PAW, Γ point, dipole correction) then relaxed it for up to 12 steps, towards 0.12 eV/Å. Atoms tagged 0 stayed where the potentials put them, and those tagged 2 moved as one body. The undoped stacks' and crystalline oxides' values were calculated beforehand in the DFT code, with the same PAW files. A threshold shift is the vacuum step of a blank, which is the same stack with a layer of HfO₂, less this stack's.", "check_against_measurements": "This method missed its check: for six elements, differences between mean shifts were 0.32 V off, where 0.25 was allowed and predicting no change gives 0.44. That supports a large change's direction, and not its size. The other quantities are unchecked. No measured shift was compared for B. No measured shift was compared for In.", "limits": "There is no silicon channel, gate metal or fixed charge, and the layer was put at the interface by hand. The potentials have no explicit long-range electrostatics. PET-MAD's energies favour large dipoles more than r²SCAN's do, so it probably exaggerates differences between layers. The slab's free faces can set its gap. The melt's height is fixed by an assumed volume for each oxide, which the added thickness mostly repeats.", "note": "This is one small glass. Its step scatters from glass to glass by 0.6 to 1.2 V, depending on the layer, so only the mean of many is a prediction. A state's shares are as the DFT code divides it among the atoms, and another division would give other shares.", "zero_of_the_shifts": "The blank only adds HfO₂ to HfO₂, which should shift nothing, yet its vacuum step lies 0.26 ± 0.05 V from that of the stack with no layer, for an unknown cause. So the zero of these shifts is unsure by about that much, and those from the blank were mostly more negative than the measured ones. This layer's mean shift is negative from the blank and positive from the stack with no layer, so the calculation doesn't show which way it moves a threshold.", "threshold_shift_of_all_cells_V": {"mean": -0.071, "standard_error": 0.074, "cells": 126, "mean_from_the_stack_with_no_layer": 0.189}, "r2SCAN": {"vacuum_step_hafnia_less_silica_eV": -1.275, "slab_gap_eV": 3.251, "highest_filled_state_shares": {"O": 0.94, "Si": 0.03, "Hf": 0.0, "In": 0.02, "B": 0.01}, "lowest_empty_state_shares": {"O": 0.53, "Si": 0.03, "Hf": 0.02, "In": 0.4, "B": 0.02}, "threshold_shift_V": 0.268, "largest_force_left_eV_per_angstrom": 0.068, "dopants": {"B": {"effective_coordination_number": 3.1, "oxygen_bond_angstrom": 1.397, "share_of_its_oxygens_on_Si": 0.09, "share_of_its_oxygens_on_Hf": 0.82}, "In": {"effective_coordination_number": 4.22, "oxygen_bond_angstrom": 2.094, "share_of_its_oxygens_on_Si": 0.33, "share_of_its_oxygens_on_Hf": 0.6}}, "Si_O_Si_bridges": 43, "oxygens_on_one_Si": 10, "O_O_bonds": 0}, "structure_from_the_learned_potentials": {"cell_angstrom": [10.5, 10.5, 29.0], "elements": "O Si O Si O O O O O O Si O Si O O O O Si O Si O O O Si O O Si O O O O Si Si Si O O Si O Si O O O O O O O Si Si Si O Si O Si Si O Si O O O O Si O Si Si O O O O O O Si O O Hf O O Hf Hf Hf Hf O Hf O O Hf O Hf Hf Hf Hf O Hf O O O Hf O O Hf Hf O O O O O O O O O O O Hf Hf O O O O O Hf O Hf Hf O Hf Hf O O O Hf O O O O O O O Hf O O O O O O O O O In B O O B O In B O O O In O O O O B In", "tags": "01110011101001001010010001100110000011100011000111010000011110111111101121121222211212222111122112211222212212121121222121121112222112111112121111111111111111111111", "positions_angstrom": [[3.092, 1.121, 7.676], [0.565, 8.745, 11.511], [5.344, 6.002, 9.905], [6.116, 9.042, 10.959], [2.183, 6.984, 5.884], [3.866, 6.94, 7.925], [1.679, 2.143, 9.741], [10.332, 8.145, 10.184], [2.202, 8.692, 11.473], [9.058, 6.115, 8.594], [3.043, 9.87, 10.76], [5.565, 9.463, 7.517], [1.804, 0.98, 8.641], [0.245, 5.68, 10.634], [3.583, 2.873, 5.862], [0.832, 9.074, 6.523], [8.964, 1.327, 10.133], [8.568, 6.41, 7.083], [2.199, 10.09, 9.397], [7.041, 9.083, 8.079], [3.903, 4.361, 8.159], [1.878, 5.134, 12.833], [1.005, 6.893, 8.196], [4.42, 4.039, 6.644], [9.868, 6.897, 6.194], [6.116, 7.66, 11.9], [7.851, 1.003, 11.349], [9.535, 0.22, 5.515], [8.294, 2.97, 8.144], [0.822, 2.168, 12.227], [3.006, 0.765, 11.586], [8.001, 0.454, 6.048], [0.483, 0.132, 6.25], [3.167, 1.306, 6.07], [6.786, 10.088, 5.31], [8.024, 4.979, 6.461], [3.285, 3.217, 16.066], [6.556, 4.982, 12.123], [8.142, 4.852, 11.841], [7.524, 7.674, 7.325], [7.779, 2.079, 5.869], [0.487, 0.898, 7.696], [6.985, 8.78, 9.638], [9.184, 4.269, 12.918], [7.997, 10.326, 7.577], [5.934, 3.531, 6.851], [3.774, 6.914, 6.281], [8.122, 2.694, 9.722], [2.152, 2.131, 11.307], [4.596, 9.418, 10.628], [7.532, 3.424, 6.793], [9.506, 5.116, 16.327], [3.947, 5.738, 9.032], [5.308, 9.598, 5.92], [4.627, 8.132, 5.569], [0.841, 7.464, 6.672], [4.285, 0.281, 5.503], [6.821, 2.092, 10.624], [7.002, 10.148, 11.746], [0.032, 10.222, 11.814], [10.298, 1.021, 12.812], [4.343, 5.45, 5.816], [10.402, 6.67, 9.413], [5.569, 6.105, 11.511], [8.385, 4.125, 10.423], [4.596, 3.67, 15.215], [3.168, 3.366, 11.527], [2.837, 5.607, 10.199], [0.278, 7.812, 12.828], [1.712, 0.873, 5.438], [2.988, 4.965, 11.712], [0.054, 0.699, 14.328], [3.733, 3.074, 21.684], [2.334, 8.194, 16.742], [7.562, 1.405, 20.032], [8.934, 8.32, 23.638], [1.599, 5.219, 18.311], [10.23, 3.069, 23.266], [2.319, 8.322, 22.165], [4.982, 3.07, 23.268], [6.454, 10.07, 21.876], [5.226, 0.615, 17.172], [8.967, 3.148, 18.409], [8.983, 6.569, 21.68], [8.414, 10.077, 19.487], [8.933, 1.322, 23.638], [10.23, 6.569, 23.266], [10.232, 10.069, 23.267], [7.568, 1.32, 22.162], [1.099, 10.067, 19.291], [2.433, 8.75, 20.052], [3.509, 2.736, 19.311], [5.159, 4.054, 19.154], [8.982, 10.068, 21.681], [3.685, 8.323, 23.642], [7.012, 3.089, 18.767], [5.789, 9.548, 15.713], [3.684, 4.826, 23.642], [2.318, 4.823, 22.166], [4.468, 6.155, 19.367], [3.746, 2.164, 17.302], [0.875, 4.82, 23.688], [3.684, 1.323, 23.641], [8.934, 4.821, 23.639], [1.205, 6.572, 21.877], [10.051, 8.799, 19.17], [8.984, 3.07, 21.68], [6.127, 8.319, 23.686], [8.568, 6.464, 11.982], [6.456, 3.069, 21.877], [10.44, 5.253, 19.501], [4.982, 10.069, 23.267], [0.058, 5.71, 12.641], [0.808, 6.59, 16.853], [6.126, 1.319, 23.689], [5.368, 6.475, 17.584], [1.205, 3.07, 21.879], [1.205, 10.072, 21.878], [7.569, 4.82, 22.163], [3.949, 9.45, 17.809], [2.317, 1.321, 22.167], [8.868, 6.554, 19.61], [1.455, 3.15, 18.737], [7.568, 8.32, 22.163], [4.31, 9.621, 19.743], [2.407, 1.124, 20.067], [3.828, 8.16, 15.42], [3.733, 10.071, 21.683], [4.981, 6.569, 23.266], [6.454, 6.569, 21.876], [3.734, 6.573, 21.682], [8.28, 6.661, 17.635], [1.462, 9.975, 17.33], [0.876, 8.32, 23.69], [6.571, 2.001, 17.222], [4.913, 1.069, 19.237], [10.231, 2.959, 19.753], [2.832, 4.834, 19.955], [7.677, 5.001, 20.008], [0.876, 1.319, 23.69], [10.14, 0.933, 19.576], [6.126, 4.819, 23.688], [7.777, 8.248, 20.117], [3.796, 0.088, 15.393], [10.392, 6.512, 14.66], [8.695, 1.365, 12.67], [1.694, 0.516, 15.419], [8.335, 5.404, 16.986], [7.298, 4.543, 17.048], [2.84, 4.54, 16.898], [0.026, 8.111, 14.365], [1.121, 8.617, 15.086], [6.62, 8.035, 16.99], [4.448, 9.371, 15.405], [2.847, 6.847, 18.295], [5.192, 7.916, 19.882], [2.129, 2.501, 15.262], [7.799, 7.548, 13.613], [6.97, 9.814, 18.056], [9.228, 8.641, 14.516], [4.233, 5.809, 12.328], [6.716, 6.804, 15.164], [10.404, 6.087, 15.956], [5.617, 5.204, 15.943]]}, "structure_after_r2SCAN": {"cell_angstrom": [10.5, 10.5, 29.0], "elements": "O Si O Si O O O O O O Si O Si O O O O Si O Si O O O Si O O Si O O O O Si Si Si O O Si O Si O O O O O O O Si Si Si O Si O Si Si O Si O O O O Si O Si Si O O O O O O Si O O Hf O O Hf Hf Hf Hf O Hf O O Hf O Hf Hf Hf Hf O Hf O O O Hf O O Hf Hf O O O O O O O O O O O Hf Hf O O O O O Hf O Hf Hf O Hf Hf O O O Hf O O O O O O O Hf O O O O O O O O O In B O O B O In B O O O In O O O O B In", "tags": "01110011101001001010010001100110000011100011000111010000011110111111101121121222211212222111122112211222212212121121222121121112222112111112121111111111111111111111", "positions_angstrom": [[3.092, 1.121, 7.676], [0.45, 8.76, 11.492], [5.344, 5.983, 9.896], [6.038, 9.028, 10.948], [2.183, 6.984, 5.884], [3.866, 6.94, 7.925], [1.665, 2.141, 9.738], [10.28, 8.149, 10.142], [2.088, 8.719, 11.506], [9.058, 6.115, 8.594], [2.964, 9.869, 10.793], [5.565, 9.463, 7.517], [1.804, 0.98, 8.641], [0.244, 5.672, 10.601], [3.583, 2.873, 5.862], [0.832, 9.074, 6.523], [8.85, 1.277, 10.11], [8.568, 6.41, 7.083], [2.177, 10.088, 9.399], [7.041, 9.083, 8.079], [3.903, 4.361, 8.159], [1.837, 5.212, 12.839], [1.005, 6.893, 8.196], [4.42, 4.039, 6.644], [9.868, 6.897, 6.194], [6.075, 7.639, 11.879], [7.723, 1.012, 11.326], [9.535, 0.22, 5.515], [8.294, 2.97, 8.144], [0.69, 2.157, 12.178], [2.917, 0.761, 11.621], [8.001, 0.454, 6.048], [0.483, 0.132, 6.25], [3.167, 1.306, 6.07], [6.786, 10.088, 5.31], [8.024, 4.979, 6.461], [3.208, 2.913, 15.765], [6.501, 4.927, 12.114], [8.086, 4.816, 11.819], [7.524, 7.674, 7.325], [7.779, 2.079, 5.869], [0.487, 0.898, 7.696], [6.926, 8.78, 9.636], [9.135, 4.244, 12.89], [7.997, 10.326, 7.577], [5.934, 3.531, 6.851], [3.774, 6.914, 6.281], [8.063, 2.67, 9.704], [2.065, 2.127, 11.326], [4.506, 9.377, 10.658], [7.532, 3.424, 6.793], [9.509, 4.851, 16.144], [3.947, 5.738, 9.032], [5.308, 9.598, 5.92], [4.627, 8.132, 5.569], [0.841, 7.464, 6.672], [4.285, 0.281, 5.503], [6.724, 2.11, 10.573], [6.889, 10.161, 11.729], [-0.117, 10.221, 11.786], [10.156, 1.026, 12.787], [4.343, 5.45, 5.816], [10.393, 6.672, 9.397], [5.539, 6.073, 11.506], [8.345, 4.091, 10.407], [4.529, 3.397, 14.955], [3.061, 3.374, 11.565], [2.832, 5.616, 10.194], [0.128, 7.791, 12.769], [1.712, 0.873, 5.438], [2.936, 4.979, 11.716], [-0.118, 0.657, 14.293], [3.638, 2.73, 21.42], [2.333, 7.925, 16.573], [7.44, 1.069, 19.762], [8.838, 7.976, 23.374], [1.507, 4.895, 18.054], [10.135, 2.725, 23.002], [2.224, 7.977, 21.902], [4.887, 2.725, 23.004], [6.358, 9.725, 21.612], [5.135, 0.295, 16.874], [8.885, 2.801, 18.138], [8.887, 6.224, 21.417], [8.307, 9.748, 19.217], [8.838, 0.978, 23.374], [10.135, 6.224, 23.002], [10.136, 9.724, 23.003], [7.472, 0.975, 21.899], [0.975, 9.747, 19.108], [2.342, 8.413, 19.782], [3.398, 2.392, 19.027], [5.06, 3.69, 18.876], [8.887, 9.724, 21.417], [3.589, 7.978, 23.378], [6.931, 2.754, 18.476], [5.71, 9.201, 15.407], [3.588, 4.482, 23.378], [2.222, 4.478, 21.903], [4.394, 5.798, 19.135], [3.65, 1.858, 17.01], [0.779, 4.476, 23.425], [3.588, 0.978, 23.377], [8.838, 4.477, 23.375], [1.11, 6.227, 21.614], [9.94, 8.476, 18.899], [8.889, 2.726, 21.416], [6.032, 7.974, 23.422], [8.5, 6.423, 11.902], [6.36, 2.725, 21.614], [10.343, 4.921, 19.252], [4.886, 9.724, 23.004], [-0.006, 5.686, 12.586], [0.743, 6.387, 16.693], [6.031, 0.975, 23.425], [5.288, 6.106, 17.35], [1.109, 2.726, 21.615], [1.11, 9.727, 21.614], [7.473, 4.475, 21.899], [3.957, 9.024, 17.528], [2.222, 0.977, 21.903], [8.773, 6.225, 19.349], [1.355, 2.82, 18.483], [7.472, 7.976, 21.899], [4.219, 9.271, 19.48], [2.309, 0.794, 19.823], [3.734, 7.802, 15.163], [3.638, 9.727, 21.419], [4.886, 6.225, 23.003], [6.359, 6.225, 21.612], [3.638, 6.228, 21.418], [8.196, 6.352, 17.382], [1.49, 9.737, 17.209], [0.78, 7.976, 23.426], [6.461, 1.684, 16.93], [4.78, 0.709, 18.932], [10.128, 2.646, 19.498], [2.745, 4.491, 19.69], [7.572, 4.672, 19.736], [0.78, 0.975, 23.426], [10.023, 0.617, 19.355], [6.031, 4.474, 23.424], [7.684, 7.916, 19.855], [3.692, -0.273, 15.161], [10.185, 6.478, 14.577], [8.564, 1.41, 12.634], [1.582, 0.218, 15.242], [8.286, 5.097, 16.732], [7.261, 4.221, 16.754], [2.648, 4.202, 16.583], [-0.122, 8.054, 14.303], [1.019, 8.523, 14.985], [6.477, 7.715, 16.789], [4.36, 9.017, 15.134], [2.796, 6.495, 18.068], [5.102, 7.577, 19.646], [2.149, 2.145, 14.88], [7.716, 7.518, 13.534], [6.845, 9.503, 17.805], [9.102, 8.62, 14.474], [4.206, 5.788, 12.325], [6.685, 6.528, 14.97], [10.308, 5.927, 15.82], [5.587, 4.903, 15.66]]}, "run_times": ["melt and quench of 2 cells with the learned potential PET-MAD, 64 runs (164 atoms): 2,041 to 6,182 s each on 4 vCPUs (AMD EPYC, Intel Xeon).", "r²SCAN relaxation, 128 runs (164 atoms): 115 to 1,090 s each on 16 vCPUs (AMD EPYC, Intel Xeon).", "HSE06 single point, 4 runs (164 atoms): 442 to 849 s each on 16 vCPUs (AMD EPYC, Intel Xeon)."]}